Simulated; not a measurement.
{"formula": "Zr4SnSi", "space_group": "P4/mcc", "property": "Mössbauer parameters", "of": {"nucleus": "119Sn"}, "method": {"name": "r²SCAN", "program": "dft", "known_error": "In our tests its isomer shifts missed 27 measured ones by 0.12 mm/s on average, and its splittings were typically a quarter off, and too large for tin(II)."}, "notes": ["The parameters are for atoms at rest. Velocities are for the γ ray of 23.87 keV. The splitting has the sign of eQVzz, for the excited level's tabulated quadrupole moment Q of −132 mb (Stone, IAEA, INDC(NDS)-0833, 2021).", "The isomer shift is against CaSnO₃ or SnO₂, from the density at the nucleus by a straight line that is fitted to the measured shifts of 27 sites. How well it ranks similar crystals hasn't been tested.", "Spin–orbit coupling is left out, which can move the gradients at and beside Sn. In our tests it moved some heavy elements' by next to nothing, and Bi's in Bi₂Se₃ by over half."], "structure": {"cell": {"a": 6.776, "c": 5.531}, "sites": [["Zr", "8m", 0.1662, 0.3577, 0], ["Sn", "2a", 0, 0, 0.25], ["Si", "2c", 0.5, 0.5, 0.25]], "relaxed_in": "r²SCAN", "starting_structure": "a calculated one from the Alexandria database"}, "values": {"sites": {"Sn": {"isomer_shift_mm_per_s": 1.74, "quadrupole_splitting_mm_per_s": -1.43, "Vzz_1e21_V_per_m2": 17.3, "asymmetry": 0, "Vzz_axis": "along c (towards a neighbouring Sn)"}}}, "ground_state": {"method": "r²SCAN", "program": "dft", "energy_above_hull_meV_per_atom": 63, "magnetic_order": "none"}, "notes_on_the_results": {"notes": ["By Löwdin's projections, Sn's valence shell holds 1.28 s and 3.14 p electrons, of which the p orbital along the axis of Vzz holds 0.85 electrons, and the two across it 1.15 each on average. These counts move charge from anions to cations, so they compare only between sites with like neighbours, and to about 0.03 electron. In our tests such counts followed large changes of a gradient, but not always those of about 10%. In a few test crystals an s electron was worth about +3.6 mm/s of shift, and a p electron −0.4."]}, "run_times": {"this_property": ["r²SCAN single point with electric field gradients (12 atoms, 768 k-points): 11 s on 16 vCPUs (AMD EPYC).", "r²SCAN single point with electric field gradients (12 atoms, 360 k-points): 20 s on 4 vCPUs (AMD EPYC).", "r²SCAN single point (12 atoms, 360 k-points): 26 s on 4 vCPUs (AMD EPYC).", "Together these used 6.0 vCPU-minutes."]}}